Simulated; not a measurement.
{"formula": "MgAu2Zn2Ga2", "space_group": "C2/m", "property": "electric field gradients and quadrupole couplings", "method": {"name": "r²SCAN", "program": "dft", "known_error": "These runs use's own PAW data, which differ from the ground state's."}, "notes": ["The gradients are for atoms at rest. Vzz is the tensor's principal value of largest size. A coupling is the size of eQVzz/h, for the isotope's tabulated quadrupole moment Q (Stone, IAEA, INDC(NDS)-0833, 2021).", "Spin–orbit coupling is left out, which can move the gradients at and beside Au. In our tests it moved some heavy elements' by next to nothing, and Bi's in Bi₂Se₃ by over half."], "caution": "Some of these results are doubtful; see the notes after them.", "values": {"sites": {"Mg": {"Vzz_1e21_V_per_m2": -0.04, "asymmetry": 0.33, "isotope": "25Mg", "quadrupole_coupling_size_MHz": 0.21, "highest_NQR_line_MHz": 0.062}, "Au": {"Vzz_1e21_V_per_m2": 9.6, "asymmetry": 0.01, "Vzz_axis": "towards a neighbouring Zn", "isotope": "197Au", "quadrupole_coupling_size_MHz": 127, "highest_NQR_line_MHz": 63.5}, "Zn": {"Vzz_1e21_V_per_m2": -1.74, "asymmetry": 0.03, "isotope": "67Zn", "quadrupole_coupling_size_MHz": 5.14, "highest_NQR_line_MHz": 1.54}, "Ga": {"Vzz_1e21_V_per_m2": 13.4, "asymmetry": 0.0, "isotope": "69Ga", "quadrupole_coupling_size_MHz": 55.3, "highest_NQR_line_MHz": 27.6}}}, "structure": {"cell": {"a": 7.596, "b": 4.389, "c": 7.646, "beta": 108.96}, "sites": [["Mg", "2a", 0, 0, 0], ["Au", "4i", 0.2545, 0, 0.7615], ["Zn", "4i", 0.1325, 0, 0.4], ["Ga", "4i", 0.3984, 0, 0.1966]], "relaxed_in": "r²SCAN", "starting_structure": "a calculated one from the Alexandria database"}, "ground_state": {"method": "r²SCAN", "program": "dft", "energy_above_hull_meV_per_atom": 66, "magnetic_order": "none"}, "notes_on_the_results": {"notes": ["By Löwdin's projections in the DFT code, Au's d orbitals hold 9.63 electrons, and dxy + dx²−y² − (dxz + dyz)/2 − dz² is −0.04, with z along the axis of Vzz. These counts move charge from anions to cations, so they compare only between sites with like neighbours, and to about 0.03 electron. A positive imbalance makes Vzz more positive, but uneven p orbitals, which aren't counted, often outweigh it.", "The gradient at Au is less sure than the known error says. Those of linear gold(I) were 11 to 38% too small, and those of square-planar gold(III) up to 1.9 mm/s off, most of all where the measured one is near zero.", "At Mg, Zn and Ga, a coarser mesh of k-points may change the gradient by up to a quarter, or by 0.04 × 10²¹ V/m² where it is small.", "The remaining notes are on the crystal's structure and ground state.", "The crystal's structure is within 0.1 Å of space group R-3m."]}, "run_times": {"this_property": ["r²SCAN single point with electric field gradients (7 atoms, 3,610 k-points): 30 s on 16 vCPUs (Intel Xeon).", "r²SCAN single point with electric field gradients on a coarser k-mesh as a check (7 atoms, 1,536 k-points): 39 s on 4 vCPUs (Intel Xeon).", "r²SCAN single point (7 atoms, 726 k-points): 36 s on 4 vCPUs (AMD EPYC).", "Together these used 13 vCPU-minutes."]}}